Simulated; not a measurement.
{"material": "ScP on 4H-SiC(0001)", "family": "contacts to silicon carbide", "design": {"semiconductor": "4H-SiC", "face": "(0001)", "contact": "ScP"}, "name": "ScP on 4H-SiC(0001)", "semiconductor": "4H-SiC", "semiconductor_face": "(0001)", "contact": "ScP", "contact_structure": "relaxed from COD 2310238", "contact_space_group": "Fm-3m", "spin": "none, so any magnetic order is left out", "terminating_element": null, "segregated_element": null, "method": "Periodic cells of alternating semiconductor and contact, each with two interfaces and its own orientation of the contact, which takes the strain. The learned potential PET-MAD chose each cell's endings and arrangement. Our DFT code then relaxed all but the semiconductor's middle in r²SCAN (PAW, 480 eV). A barrier joins r²SCAN's Fermi level to the bulk's HSE06 band edges through the electrostatic potential in that middle, with spin–orbit coupling in the valence edge. It is the named face's, and the interface energy is the mean of that face's and the opposite one's. The interface energy is against the bulk semiconductor and the strained contact, whose strain energy is the learned potential's, at the chemical potentials given, which are in the middle of any range that is left free, and against the pure element for any added atoms. That with no reservoir has each cell at the potentials that favour it least, of those that the two crystals allow. A relaxation has settled once its forces are under 0.12 eV/Å and the next step promises under 0.03 eV, or once they are under 0.35 eV/Å and two steps have gained under 0.03 eV.", "check_against_measurements": {"summary": "This method failed its comparison with measurements on such contacts. Against 8 published barriers of cleanly laid or reacted contacts on bare 6H-SiC, it was 0.39 eV off (root mean square), and 0.18 eV too high on average. Seven more, on oxygen-covered 3C-SiC, were 0.71 eV too low. Over all 15, the difference between two contacts was 0.51 eV off, which is worse than the 0.41 eV of predicting none, and had the right sign in only 12 of 23 pairs that differ by 0.2 eV or more. Most compounds, and interface energies, are unchecked. The calculated gaps are 0.11 to 0.14 eV under the measured ones in Hara's thesis (Kyoto University). So these values are this method's, and aren't known to be a real contact's.", "properties": {}}, "notes": ["on this polar face the barrier is rough, as the potential's slope in the semiconductor's middle is followed in a straight line to the face", "every interface is clean and at 0 K; the search lets the outer 3 to 4 Å of each crystal mix, which for a reactive metal can take up most or all of the contact, as that may be only 11 Å thick", "the search is short and can miss the lowest arrangement, and the barriers have no image lowering or band bending", "the k-mesh is shifted to leave out the zone's centre, so states at a band's very edge aren't sampled; a negative barrier means that the Fermi level lies in the band, and its size is rough", "VASP supplied the band edges' small steps from the k-mesh to the true extrema, and the spin–orbit shift", "the search could add or remove outer atoms, so the element that meets the contact needn't be the one that usually ends this face"], "electron_barrier_eV": 1.48, "hole_barrier_eV": 1.66, "hse06_band_gap_eV": 3.14, "interface_energy_J_per_m2": 2.0, "interface_energy_with_no_reservoir_J_per_m2": 3.0, "values_are": "means over the cells", "cells_without_a_result": 0, "barrier_standard_error_eV": 0.29, "barrier_standard_error_is": "from these cells' scatter", "chemical_potentials_against_the_elements_eV": {"Si": -0.36, "C": -0.36, "Sc": -1.71, "P": -1.71}, "cells": [{"contact_face": "(100)", "contact_strains_percent": [0.2, -3.6], "area_angstrom2": 41.0, "formula": "C45P16Sc18Si46", "electron_barrier_eV": 1.19, "hole_barrier_eV": 1.94, "interface_energy_J_per_m2": 2.22, "rough_electron_barrier_at_the_opposite_face_eV": 1.95, "k_mesh": [6, 4, 1], "largest_force_eV_per_angstrom": 0.113, "relaxation_settled": true, "thickest_mixed_layer_angstrom": 0.0, "contact_atoms": 34, "contact_atoms_over_3.6_angstrom_from_the_semiconductors": 23, "structure_from_the_learned_potential": {"lattice_angstrom": [[0.0, 5.327, 0.0], [-7.689, -2.664, 0.0], [-1.024, -0.928, 38.733]], "species": ["Sc", "P", "P", "P", "Sc", "Sc", "Sc", "Sc", "Sc", "P", "P", "C", "C", "C", "C", "C", "Si", "Si", "Si", "Si", "Si", "C", "C", "C", "C", "C", "Si", "Si", "Si", "Si", "Si", "C", "C", "C", "C", "C", "Si", "Si", "Si", "Si", "Si", "C", "C", "C", "C", "C", "Si", "Si", "Si", "Si", "Si", "C", "C", "C", "C", "C", "Si", "Si", "Si", "Si", "Si", "C", "C", "C", "C", "C", "Si", "Si", "Si", "Si", "Si", "C", "C", "C", "C", "C", "Si", "Si", "Si", "Si", "Si", "C", "C", "C", "C", "C", "Si", "Si", "Si", "Si", "Si", "C", "C", "C", "C", "C", "Si", "Si", "Si", "Si", "Si", "Si", "P", "P", "Sc", "Sc", "Sc", "Sc", "Sc", "Sc", "P", "P", "P", "Sc", "P", "Sc", "P", "Sc", "P", "Sc", "P", "Sc", "P", "Sc", "P"], "cartesian_positions_angstrom": [[-6.148, 2.756, -15.186], [-6.149, 0.09, -15.124], [-3.598, 2.745, -15.102], [-1.009, 0.08, -15.105], [-3.578, 0.079, -15.086], [-1.029, 2.743, -15.092], [-6.148, 0.113, -12.51], [-3.671, 2.766, -12.486], [-0.931, 0.1, -12.488], [-1.078, 2.75, -12.241], [-3.526, 0.088, -12.239], [-4.601, 2.659, -10.408], [-0.017, -0.004, -10.407], [-3.092, -0.006, -10.387], [-1.526, 2.659, -10.391], [-6.154, -0.006, -10.337], [-6.154, 1.783, -9.829], [-7.651, -0.921, -9.77], [-4.657, -0.922, -9.77], [-3.108, 1.782, -9.752], [-1.51, 4.446, -9.751], [-6.153, 1.782, -7.889], [-3.066, 1.773, -7.874], [-1.55, 4.436, -7.873], [-0.006, 1.771, -7.868], [-4.61, -0.892, -7.868], [-7.681, 0.887, -7.255], [-4.624, 0.887, -7.255], [-6.152, -1.781, -7.245], [-1.532, 0.886, -7.239], [-3.083, 3.55, -7.239], [-1.539, 0.885, -5.346], [-6.151, -1.776, -5.346], [-7.69, 0.888, -5.352], [-3.075, 3.549, -5.346], [-4.613, 0.888, -5.353], [-7.689, -0.888, -4.728], [-4.614, -0.888, -4.728], [-6.152, 1.776, -4.729], [-1.537, 4.437, -4.726], [-3.077, 1.773, -4.727], [-7.69, -0.888, -2.836], [-4.614, -0.888, -2.836], [-6.152, 1.776, -2.836], [-1.538, 4.44, -2.836], [-3.076, 1.776, -2.836], [-6.152, 0.0, -2.205], [-3.076, 0.0, -2.205], [-4.614, 2.664, -2.205], [0.0, 0.0, -2.205], [-1.538, 2.664, -2.205], [-6.152, 0.0, -0.312], [-3.076, 0.0, -0.312], [-4.614, 2.664, -0.312], [0.0, 0.0, -0.312], [-1.538, 2.664, -0.312], [-7.69, -0.888, 0.312], [-4.614, -0.888, 0.312], [-6.152, 1.776, 0.312], [-1.538, 4.44, 0.312], [-3.076, 1.776, 0.312], [-7.69, -0.888, 2.199], [-4.614, -0.888, 2.199], [-6.152, 1.776, 2.199], [-1.538, 4.44, 2.199], [-3.076, 1.776, 2.199], [-1.538, 0.888, 2.83], [-6.152, -1.776, 2.83], [-7.69, 0.888, 2.83], [-3.076, 3.552, 2.83], [-4.614, 0.888, 2.83], [-1.534, 0.882, 4.734], [-6.156, -1.771, 4.728], [-7.692, 0.882, 4.734], [-3.07, 3.556, 4.728], [-4.613, 0.901, 4.724], [-7.694, -0.893, 5.363], [-4.613, -0.876, 5.326], [-6.159, 1.78, 5.341], [-1.532, 4.434, 5.363], [-3.067, 1.78, 5.341], [-4.613, -0.869, 7.2], [-6.163, 1.782, 7.233], [-3.06, 1.782, 7.233], [-0.01, 1.764, 7.282], [-1.527, 4.43, 7.282], [-4.612, 2.682, 7.794], [-6.148, 0.003, 7.848], [-3.079, 0.003, 7.849], [-1.541, 2.657, 7.914], [-7.684, 2.655, 7.915], [-4.613, 2.704, 9.639], [-6.145, 0.008, 9.729], [-3.084, 0.009, 9.731], [-1.548, 2.653, 9.906], [-7.681, 2.653, 9.909], [-6.044, 1.768, 10.362], [-3.183, 1.769, 10.366], [-4.615, -0.881, 10.409], [-7.628, -0.864, 10.453], [-1.601, 4.463, 10.454], [-4.617, 1.74, 12.441], [-7.205, -0.788, 12.723], [-2.026, 4.539, 12.724], [-2.052, 1.876, 13.076], [-7.178, 1.878, 13.076], [-4.613, -0.903, 13.163], [-4.614, 1.792, 15.604], [-7.19, -0.834, 15.633], [-2.041, 4.494, 15.639], [-2.059, 1.829, 15.628], [-7.171, 1.828, 15.623], [-4.615, -0.865, 15.688], [-7.171, 1.821, 18.297], [-4.611, 1.815, 18.267], [-4.612, -0.847, 18.334], [-2.047, 4.484, 18.276], [-2.052, 1.821, 18.314], [-7.178, -0.843, 18.27], [-7.175, -0.844, 20.946], [-4.61, -0.846, 20.997], [-4.609, 1.818, 20.948], [-2.051, 1.819, 20.986], [-2.049, 4.483, 20.952], [-7.174, 1.82, 20.948]]}, "structure_relaxed_in_r2scan": {"lattice_angstrom": [[0.0, 5.327, 0.0], [-7.689, -2.664, 0.0], [-1.024, -0.987, 38.726]], "species": ["Sc", "P", "P", "P", "Sc", "Sc", "Sc", "Sc", "Sc", "P", "P", "C", "C", "C", "C", "C", "Si", "Si", "Si", "Si", "Si", "C", "C", "C", "C", "C", "Si", "Si", "Si", "Si", "Si", "C", "C", "C", "C", "C", "Si", "Si", "Si", "Si", "Si", "C", "C", "C", "C", "C", "Si", "Si", "Si", "Si", "Si", "C", "C", "C", "C", "C", "Si", "Si", "Si", "Si", "Si", "C", "C", "C", "C", "C", "Si", "Si", "Si", "Si", "Si", "C", "C", "C", "C", "C", "Si", "Si", "Si", "Si", "Si", "C", "C", "C", "C", "C", "Si", "Si", "Si", "Si", "Si", "C", "C", "C", "C", "C", "Si", "Si", "Si", "Si", "Si", "Si", "P", "P", "Sc", "Sc", "Sc", "Sc", "Sc", "Sc", "P", "P", "P", "Sc", "P", "Sc", "P", "Sc", "P", "Sc", "P", "Sc", "P", "Sc", "P"], "cartesian_positions_angstrom": [[-6.152, 2.808, -15.221], [-6.15, 0.142, -15.007], [-3.6, 2.799, -15.075], [-1.013, 0.139, -15.076], [-3.587, 0.133, -15.138], [-1.026, 2.798, -15.148], [-6.152, 0.69, -12.392], [-3.623, 2.886, -12.491], [-0.985, 0.223, -12.492], [-1.069, 2.854, -12.248], [-3.543, 0.19, -12.248], [-4.62, 2.629, -10.419], [0.007, -0.034, -10.42], [-3.094, -0.02, -10.386], [-1.52, 2.644, -10.386], [-6.152, -0.011, -10.335], [-6.152, 1.771, -9.763], [-7.644, -0.934, -9.787], [-4.66, -0.935, -9.787], [-3.112, 1.768, -9.763], [-1.502, 4.431, -9.764], [-6.152, 1.77, -7.861], [-3.067, 1.764, -7.875], [-1.547, 4.428, -7.875], [-0.004, 1.757, -7.873], [-4.61, -0.907, -7.873], [-7.687, 0.872, -7.253], [-4.617, 0.872, -7.253], [-6.152, -1.786, -7.24], [-1.532, 0.878, -7.245], [-3.082, 3.541, -7.245], [-1.539, 0.879, -5.346], [-6.152, -1.78, -5.342], [-7.692, 0.88, -5.351], [-3.075, 3.543, -5.346], [-4.612, 0.88, -5.35], [-7.69, -0.894, -4.727], [-4.613, -0.894, -4.728], [-6.152, 1.77, -4.73], [-1.538, 4.432, -4.728], [-3.076, 1.768, -4.728], [-7.69, -0.888, -2.836], [-4.614, -0.888, -2.836], [-6.152, 1.776, -2.836], [-1.538, 4.44, -2.836], [-3.076, 1.776, -2.836], [-6.152, 0.0, -2.205], [-3.076, 0.0, -2.205], [-4.614, 2.664, -2.205], [0.0, 0.0, -2.205], [-1.538, 2.664, -2.205], [-6.152, 0.0, -0.312], [-3.076, 0.0, -0.312], [-4.614, 2.664, -0.312], [0.0, 0.0, -0.312], [-1.538, 2.664, -0.312], [-7.69, -0.888, 0.312], [-4.614, -0.888, 0.312], [-6.152, 1.776, 0.312], [-1.538, 4.44, 0.312], [-3.076, 1.776, 0.312], [-7.69, -0.888, 2.199], [-4.614, -0.888, 2.199], [-6.152, 1.776, 2.199], [-1.538, 4.44, 2.199], [-3.076, 1.776, 2.199], [-1.538, 0.888, 2.83], [-6.152, -1.776, 2.83], [-7.69, 0.888, 2.83], [-3.076, 3.552, 2.83], [-4.614, 0.888, 2.83], [-1.536, 0.883, 4.73], [-6.155, -1.772, 4.725], [-7.692, 0.883, 4.73], [-3.072, 3.556, 4.725], [-4.614, 0.897, 4.722], [-7.694, -0.893, 5.361], [-4.614, -0.879, 5.334], [-6.158, 1.78, 5.344], [-1.533, 4.435, 5.361], [-3.069, 1.78, 5.344], [-4.613, -0.873, 7.208], [-6.16, 1.782, 7.23], [-3.067, 1.782, 7.229], [-0.006, 1.769, 7.27], [-1.532, 4.433, 7.27], [-4.613, 2.679, 7.819], [-6.146, 0.006, 7.859], [-3.081, 0.006, 7.859], [-1.543, 2.658, 7.906], [-7.683, 2.657, 7.906], [-4.613, 2.698, 9.668], [-6.143, 0.013, 9.732], [-3.084, 0.013, 9.731], [-1.546, 2.661, 9.879], [-7.68, 2.661, 9.882], [-6.057, 1.766, 10.385], [-3.169, 1.766, 10.385], [-4.613, -0.882, 10.448], [-7.629, -0.861, 10.43], [-1.598, 4.466, 10.43], [-4.613, 1.72, 12.518], [-7.197, -0.806, 12.714], [-2.031, 4.51, 12.711], [-2.029, 1.843, 13.087], [-7.197, 1.854, 13.084], [-4.613, -0.917, 13.16], [-4.612, 1.789, 15.624], [-7.18, -0.848, 15.698], [-2.046, 4.47, 15.694], [-2.05, 1.808, 15.624], [-7.174, 1.813, 15.619], [-4.613, -0.871, 15.678], [-7.17, 1.815, 18.298], [-4.611, 1.808, 18.277], [-4.613, -0.859, 18.336], [-2.049, 4.474, 18.293], [-2.055, 1.808, 18.311], [-7.178, -0.849, 18.3], [-7.178, -0.845, 20.948], [-4.613, -0.86, 20.993], [-4.611, 1.804, 20.923], [-2.049, 1.808, 20.981], [-2.048, 4.471, 20.934], [-7.176, 1.813, 20.954]]}}, {"contact_face": "(111)", "contact_strains_percent": [-5.6, -5.6], "area_angstrom2": 32.8, "formula": "C32P12Sc15Si32", "electron_barrier_eV": 1.77, "hole_barrier_eV": 1.37, "interface_energy_J_per_m2": 1.79, "rough_electron_barrier_at_the_opposite_face_eV": 1.81, "k_mesh": [6, 6, 1], "largest_force_eV_per_angstrom": 0.054, "relaxation_settled": true, "thickest_mixed_layer_angstrom": 0.0, "contact_atoms": 27, "contact_atoms_over_3.6_angstrom_from_the_semiconductors": 18, "structure_from_the_learned_potential": {"lattice_angstrom": [[6.152, 0.0, 0.0], [-3.076, 5.327, 0.0], [3.58, -0.884, 35.267]], "species": ["Sc", "Sc", "Sc", "P", "P", "P", "Sc", "Sc", "Sc", "C", "C", "C", "C", "Si", "Si", "Si", "Si", "C", "C", "C", "C", "Si", "Si", "Si", "Si", "C", "C", "C", "C", "Si", "Si", "Si", "Si", "C", "C", "C", "C", "Si", "Si", "Si", "Si", "C", "C", "C", "C", "Si", "Si", "Si", "Si", "C", "C", "C", "C", "Si", "Si", "Si", "Si", "C", "C", "C", "C", "Si", "Si", "Si", "Si", "C", "C", "C", "C", "Si", "Si", "Si", "Si", "Sc", "Sc", "Sc", "P", "P", "P", "Sc", "Sc", "Sc", "P", "P", "P", "Sc", "Sc", "Sc", "P", "P", "P"], "cartesian_positions_angstrom": [[2.045, 1.758, -15.471], [2.041, 5.333, -15.469], [-1.01, 3.549, -15.471], [1.075, 3.527, -13.838], [4.091, 1.826, -13.837], [-2.093, 5.288, -13.838], [0.0, 5.322, -12.492], [0.0, 1.77, -12.319], [3.075, 3.548, -12.033], [6.127, 0.003, -10.457], [1.541, 2.64, -10.456], [-1.525, 2.677, -10.455], [3.073, -0.001, -10.328], [1.509, 4.44, -9.786], [-1.524, 4.458, -9.786], [3.083, 1.75, -9.784], [-0.003, 1.773, -9.73], [1.543, 4.429, -7.878], [-1.55, 4.437, -7.878], [3.078, 1.783, -7.876], [-0.001, 1.774, -7.86], [1.545, 0.884, -7.247], [4.607, 0.879, -7.248], [-0.004, 3.558, -7.248], [3.075, 3.55, -7.244], [-0.001, 3.552, -5.35], [1.539, 0.888, -5.35], [3.076, 3.551, -5.346], [4.613, 0.886, -5.35], [1.538, 4.438, -4.726], [3.076, 1.776, -4.726], [-1.539, 4.439, -4.726], [-0.0, 1.775, -4.729], [1.538, 4.44, -2.836], [3.076, 1.776, -2.836], [-1.538, 4.44, -2.836], [0.0, 1.776, -2.836], [0.0, 0.0, -2.205], [-1.538, 2.664, -2.205], [3.076, 0.0, -2.205], [1.538, 2.664, -2.205], [0.0, 0.0, -0.312], [-1.538, 2.664, -0.312], [3.076, 0.0, -0.312], [1.538, 2.664, -0.312], [1.538, 4.44, 0.312], [3.076, 1.776, 0.312], [-1.538, 4.44, 0.312], [0.0, 1.776, 0.312], [1.538, 4.44, 2.199], [3.076, 1.776, 2.199], [-1.538, 4.44, 2.199], [0.0, 1.776, 2.199], [0.0, 3.552, 2.83], [1.538, 0.888, 2.83], [3.076, 3.552, 2.83], [4.614, 0.888, 2.83], [0.006, 3.535, 4.726], [1.538, 0.889, 4.739], [3.089, 3.566, 4.726], [4.596, 0.893, 4.726], [1.539, 4.44, 5.324], [3.064, 1.801, 5.354], [-1.51, 4.439, 5.355], [-0.015, 1.755, 5.355], [1.537, 4.441, 7.188], [3.038, 1.842, 7.256], [-0.042, 1.716, 7.258], [-1.467, 4.44, 7.258], [1.433, 2.691, 7.873], [3.149, 0.077, 7.874], [3.102, 5.227, 7.874], [4.61, 2.664, 7.909], [-0.63, 4.353, 10.293], [2.682, 2.612, 10.296], [-0.541, 1.023, 10.295], [1.529, 4.438, 11.732], [1.528, 0.887, 11.796], [4.605, 2.662, 11.941], [3.576, 0.849, 13.441], [3.551, 4.462, 13.44], [0.54, 2.676, 13.444], [-0.533, 4.431, 15.026], [5.628, 0.898, 15.026], [2.568, 2.658, 15.026], [4.609, 2.662, 16.628], [1.528, 4.436, 16.614], [1.528, 0.89, 16.619], [3.579, 0.884, 18.22], [0.506, 2.664, 18.233], [3.578, 4.44, 18.213]]}, "structure_relaxed_in_r2scan": {"lattice_angstrom": [[6.152, 0.0, 0.0], [-3.076, 5.327, 0.0], [3.578, -0.886, 35.264]], "species": ["Sc", "Sc", "Sc", "P", "P", "P", "Sc", "Sc", "Sc", "C", "C", "C", "C", "Si", "Si", "Si", "Si", "C", "C", "C", "C", "Si", "Si", "Si", "Si", "C", "C", "C", "C", "Si", "Si", "Si", "Si", "C", "C", "C", "C", "Si", "Si", "Si", "Si", "C", "C", "C", "C", "Si", "Si", "Si", "Si", "C", "C", "C", "C", "Si", "Si", "Si", "Si", "C", "C", "C", "C", "Si", "Si", "Si", "Si", "C", "C", "C", "C", "Si", "Si", "Si", "Si", "Sc", "Sc", "Sc", "P", "P", "P", "Sc", "Sc", "Sc", "P", "P", "P", "Sc", "Sc", "Sc", "P", "P", "P"], "cartesian_positions_angstrom": [[2.05, 1.757, -15.485], [2.039, 5.333, -15.485], [-1.01, 3.554, -15.486], [1.073, 3.53, -13.841], [4.094, 1.823, -13.84], [-2.088, 5.292, -13.842], [0.0, 5.323, -12.501], [0.001, 1.772, -12.319], [3.077, 3.548, -12.012], [6.13, 0.006, -10.457], [1.542, 2.642, -10.456], [-1.522, 2.678, -10.456], [3.075, -0.0, -10.324], [1.511, 4.447, -9.78], [-1.518, 4.458, -9.78], [3.082, 1.748, -9.78], [-0.0, 1.776, -9.728], [1.543, 4.429, -7.874], [-1.55, 4.439, -7.874], [3.082, 1.785, -7.874], [-0.0, 1.775, -7.864], [1.546, 0.887, -7.246], [4.609, 0.881, -7.246], [-0.003, 3.558, -7.246], [3.076, 3.551, -7.238], [-0.002, 3.552, -5.35], [1.539, 0.888, -5.35], [3.076, 3.551, -5.343], [4.614, 0.886, -5.35], [1.538, 4.438, -4.725], [3.077, 1.776, -4.724], [-1.539, 4.439, -4.725], [-0.0, 1.775, -4.727], [1.538, 4.44, -2.836], [3.076, 1.776, -2.836], [-1.538, 4.44, -2.836], [0.0, 1.776, -2.836], [0.0, 0.0, -2.205], [-1.538, 2.664, -2.205], [3.076, 0.0, -2.205], [1.538, 2.664, -2.205], [0.0, 0.0, -0.312], [-1.538, 2.664, -0.312], [3.076, 0.0, -0.312], [1.538, 2.664, -0.312], [1.538, 4.44, 0.312], [3.076, 1.776, 0.312], [-1.538, 4.44, 0.312], [0.0, 1.776, 0.312], [1.538, 4.44, 2.199], [3.076, 1.776, 2.199], [-1.538, 4.44, 2.199], [0.0, 1.776, 2.199], [0.0, 3.552, 2.83], [1.538, 0.888, 2.83], [3.076, 3.552, 2.83], [4.614, 0.888, 2.83], [0.007, 3.533, 4.721], [1.537, 0.888, 4.732], [3.087, 3.568, 4.721], [4.593, 0.89, 4.721], [1.537, 4.44, 5.336], [3.062, 1.802, 5.352], [-1.509, 4.437, 5.352], [-0.018, 1.751, 5.352], [1.536, 4.439, 7.204], [3.041, 1.843, 7.245], [-0.043, 1.713, 7.246], [-1.465, 4.436, 7.247], [1.426, 2.677, 7.883], [3.142, 0.09, 7.883], [3.117, 5.224, 7.884], [4.612, 2.664, 7.912], [-0.645, 4.357, 10.295], [2.689, 2.603, 10.301], [-0.53, 1.037, 10.298], [1.529, 4.44, 11.72], [1.53, 0.888, 11.8], [4.606, 2.664, 11.951], [3.578, 0.86, 13.457], [3.555, 4.458, 13.457], [0.532, 2.677, 13.458], [-0.531, 4.433, 15.027], [5.629, 0.899, 15.028], [2.566, 2.66, 15.027], [4.607, 2.663, 16.629], [1.528, 4.437, 16.608], [1.528, 0.89, 16.614], [3.579, 0.886, 18.219], [0.506, 2.664, 18.231], [3.578, 4.44, 18.205]]}}], "notes_on_the_results": {"notes": ["the search could add or remove atoms at the chemical potentials given, as if from a reservoir, and the interface energy includes what that gained; had the two crystals been their only source, with pure elements left over, the same cells would give 3.00 J/m², or less if those elements reacted in turn"]}, "run_times": ["structure search with the learned potential PET-MAD, 2 runs (91 to 125 atoms): 438 to 494 s each on 16 vCPUs (AMD EPYC).", "r²SCAN relaxation in our DFT code, 2 runs (91 to 125 atoms): 112 to 281 s each on 16 vCPUs (AMD EPYC).", "r²SCAN single point in our DFT code (125 atoms): 344 s on 16 vCPUs (AMD EPYC).", "r²SCAN single point in our DFT code (91 atoms): 91 s on 16 vCPUs (AMD EPYC)."]}